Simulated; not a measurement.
{"formula": "RbTiO(PO4)", "space_group": "Pna2_1", "property": "point defect", "of": {"defect": "N on O's site", "site": ["O", "4a", 0.1141, 0.8136, 0.5301]}, "method": {"name": "HSE06 supercell at one k-point, with the atoms held where r²SCAN left them after a search in PBEsol, and corrected for its size", "program": "VASP 6.6.1, with our DFT code for the band gap and the permittivities, our DFT code for the search for higher spins, and pydefect 0.10.1 for the correction"}, "notes": ["Only the nearest neighbours are listed, so longer bonds may be left out.", "The remaining notes are on the crystal's structure and ground state.", "In a wide-gap oxide of Ti, V, Nb, Ta, Mo or W, the gap in r²SCAN is typically 0 to 15% below the measured edge of absorption, by our tests."], "caution": "Some of these results are doubtful; see the notes after them.", "values": {"host_band_gap_eV": 4.79, "stable_charges": null, "transition_levels": [{"charges": "+3/+2", "above_valence_band_eV": null, "below_conduction_band_eV": null}, {"charges": "+2/0", "above_valence_band_eV": null, "below_conduction_band_eV": null}, {"charges": "0/-1", "above_valence_band_eV": 2.32, "below_conduction_band_eV": 2.47}]}, "structure": {"cell": {"a": 12.981, "b": 6.525, "c": 10.551}, "sites": [["Rb", "4a", 0.1064, 0.1912, 0], ["Rb", "4a", 0.1165, 0.7828, 0.2487], ["Ti", "4a", 0.1287, 0.4986, 0.5675], ["Ti", "4a", 0.2466, 0.7622, 0.817], ["P", "4a", 0.0004, 0.3351, 0.3123], ["P", "4a", 0.1799, 0.0029, 0.5602], ["O", "4a", 0.0138, 0.4804, 0.4244], ["O", "4a", 0.0139, 0.5388, 0.6894], ["O", "4a", 0.095, 0.8035, 0.8337], ["O", "4a", 0.0978, 0.203, 0.292], ["O", "4a", 0.1133, 0.1922, 0.5887], ["O", "4a", 0.1141, 0.8136, 0.5301], ["O", "4a", 0.2208, 0.4589, 0.4306], ["O", "4a", 0.2227, 0.5511, 0.6837], ["O", "4a", 0.249, 0.4596, 0.1742], ["O", "4a", 0.2488, 0.5438, 0.9449]], "relaxed_in": "r²SCAN", "starting_structure": "a measured one from the Crystallography Open Database"}, "ground_state": {"method": "r²SCAN", "program": "our DFT code", "energy_above_hull_meV_per_atom": 0, "magnetic_order": "none"}, "notes_on_the_results": {"notes": ["Charges from +3 to −1 were calculated, in a supercell of 128 atoms whose images lie 12.4 Å apart. There, at one mean-value k-point, away from Γ, VASP relaxed 18 defect structures with PBEsol, and then, with r²SCAN, the best at each charge that the defect held. A relaxation stops, often at its first step in the second functional, once it is predicted to gain under 4 meV more in the first or 8 meV in the second, and that gain is counted. One that runs out of steps may have up to 50 meV left. The size correction (after Kumagai and Oba) uses a static permittivity of 13 to 28 by axis. Of three sites it is on the one that is lowest at a charge of −1, by 0.02 and 0.29 eV in PBEsol. Its other charges were started only there, and on another site its levels may differ. Of the ten sites that O has, only three were calculated.", "VASP then ran HSE06 on five of the defect's structures and on the perfect cell, with the atoms held. Those are the states that were stable in r²SCAN or might become so, and the hybrid hasn't tested any other charge. The valence-band top is the perfect cell's highest level, moved by r²SCAN's step from its k-point to the true top, and the gap of 4.8 eV is HSE06's by our DFT code.", "The study in r²SCAN has these doubts. The closed shell at a charge of +1 came out unstable beside a stable open one, from whose structure it wasn't started. So a lower form or spin of it may have been missed, and its energy and levels aren't settled. The hybrid ran only on its structures, so a level beside a charge of +1 isn't settled here either.", "The level (+2/0) isn't settled, and came out 2.21 eV above the valence-band top and 2.58 eV below the conduction-band bottom. It takes more than one electron at once (negative U), and there the charge +1 lies 0.84 eV higher. (0/−1) lies 2.32 eV above the valence-band top and 2.47 eV below the conduction-band bottom.", "At a charge of −1, it has 1 P at 1.57 Å and 1 Ti at 1.87 Å, where O had 1 P at 1.54 Å and 1 Ti at 2.10 Å. At a charge of 0, with one unpaired electron and 73% of the atoms' spin on one N, it has 1 P at 1.63 Å and 1 Ti at 2.09 Å, where O had 1 P at 1.54 Å and 1 Ti at 2.10 Å. At a charge of +2, with one unpaired electron and 86% of the atoms' spin on one N and one O, it has 1 O at 1.35 Å and 1 Ti at 2.17 Å, where O had 1 P at 1.54 Å and 1 Ti at 2.10 Å (of which 1 P is now 1.74 Å away), and lies 0.6 Å off the site, and one O atom has moved 0.9 Å towards the defect's site. At a charge of +3, it has 1 O at 1.26 Å and 1 Ti at 2.29 Å, where O had 1 P at 1.54 Å and 1 Ti at 2.10 Å (of which 1 P is now 1.79 Å away), and lies 0.7 Å off the site, and one O atom has moved 0.9 Å towards the defect's site.", "Where a closed shell's last filled and first empty orbitals lay close in energy and were at least partly localised, our DFT code relaxed it in r²SCAN both without spin and as a triplet. For the charge of +3, where they lay 0.37 eV apart, the triplet puts a hole into the valence band, and so isn't counted as a state of the defect; its total energy is 0.33 eV higher than the closed shell's. Our DFT code then ran HSE06 on both spins, each held at its own structure in r²SCAN. In HSE06 the triplet at +3 puts a carrier into a band. At the closed shell's structure instead, the triplet lies 0.73 eV higher than the closed shell. No state with opposed spins and no net moment was sought.", "At a charge of +3, HSE06 leaves a force of 1.8 eV/Å, net of any in the perfect cell, on an atom, so that state might gain up to some tenths of an eV by relaxing.", "In the study in r²SCAN, the last hole at a charge of +3 is bound hardly more deeply, if at all, than one that traps itself in the perfect crystal, which gains 0.91 eV with its self-interaction avoided. So it may belong or pass to the host, and that charge may not be stable. In such a compound of Ti, HSE06's gap may be too wide as well as too narrow, and the levels' depths err with it.", "With two or more holes, this defect may have a lower structure than the search found, since the atoms around it can then bond or move in more ways than were tried. So the values that this is likeliest to change aren't given, and the others are for the structures that were found."], "on_the_method": {"known_error": "Only two deep acceptors' levels were checked, which were 0.06 and 0.13 eV deeper than measured."}}, "run_times": {"this_property": ["Our DFT code, r²SCAN single point (64 atoms, 12 k-points): 22 s on 4 vCPUs (AMD EPYC).", "Our DFT code, HSE06 single point (64 atoms, 8 k-points): 4.4 min on 32 vCPUs (Intel Xeon).", "Our DFT code, r²SCAN single point with band energies (64 atoms, 45 k-points, bands at 4 k-points): 23 s on 16 vCPUs (AMD EPYC).", "Our DFT code, r²SCAN DFPT Γ-point phonons, permittivity and Born charges with their ground state (64 atoms, 12 k-points, further k-points of its own for the field's response): 13 min on 16 vCPUs (Intel Xeon).", "pydefect, finite-size charge corrections, 26 runs: 2 to 5 s each on 4 vCPUs, summing to 63 s.", "Our DFT code, r²SCAN relaxation of a supercell's atoms, to compare its spins (128 atoms, 1 k-point, 4 steps): 2.5 min on 4 vCPUs (Intel Xeon).", "Our DFT code, r²SCAN relaxation of a supercell's atoms, to compare its spins (128 atoms, 1 k-point, spin-polarised, 13 steps): 8.0 min on 16 vCPUs (Intel Xeon).", "Our DFT code, HSE06 single point of a supercell, to compare its spins, 3 runs (128 atoms, 1 k-point): from 6.9 min to 22 min (spin-polarised) on 4 vCPUs (Intel Xeon), summing to 46 min.", "Its runs, timed or not, include those on the perfect crystal, and the semilocal search for the defect's structures."]}}